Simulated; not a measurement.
{"case": "B in place of Ge at the interface of NiGe(101) on Ge(111)", "method": "The results below are calculated by density functional theory, and not measured. Each follows the name of its functional. The learned potential PET-MAD relaxed 269 starting structures. From its lowest and displacements of the best, r²SCAN in our DFT code (PAW, 500 eV, Gaussian smearing of 0.1 eV) relaxed 34 to 0.02 eV/Å on a shifted 3×3 k-mesh, and gave the listed sites' values on 6×5. The slab has a dipole correction. Its two ends are held, at the distance that PET-MAD's relaxation or else the clean cell gave, unless r²SCAN's stress across it was over 0.3 GPa and so reset that. HSE06, also in our DFT code, ran on the whole cell at r²SCAN's structures. Its value is its difference from r²SCAN on 2×2, added to r²SCAN's. Taking that on 2×2 with another shift instead moves the energies and shifts that are given by up to 0.05 eV. Band edges are the bulk crystal's in the same functional, placed in the cell by the potential at its atoms. For the lower density, only each region's lowest site, and any undistorted rival of a distorted one, were relaxed again by r²SCAN in a wider cell, with spin where they had it and values on 3×3. The meshes leave a change of under about 0.03 eV between the densities unresolved. A site has spin only where a moment is given. Nothing has spin–orbit coupling.", "check_against_measurements": "This method failed its check against measurements: r²SCAN missed 14 segregation and partition energies at silicides and germanides by 0.46 eV (root mean square), against 0.28 eV for guessing zero, though nearly all of those rest on one study each and about half weren't at equilibrium. Its shifts at the lowest site missed 22 measured changes in the effective barrier, mostly at unknown densities of dopant, by 0.26 eV, against 0.29 eV for guessing no change, and had the right sign for only 11 of the 15 that were 0.1 eV or more. No measurement tested the segregation energy from the semiconductor's interior, which site is lowest, the barriers themselves, or any value in HSE06 or at the lower density.", "numerical_checks": "In 24 cases at contacts, r²SCAN single points in VASP came within 0.08 eV of our DFT code's for one segregation energy each and any shift, and a finer k-mesh moved those by up to 0.04 eV. A longer search found no lower site for that energy but for a form of Se in Si that only a dense sheet can take. A slab thinner by a fifth moved four dopants' energies at one contact by up to 0.07 eV from the semiconductor's interior and 0.13 eV from the metal's.", "limits": "This is one ordered interface at 0 K, with one dopant atom in each cell. It has no steps, dislocations, vacancies, clusters or second phases, which can dominate a real sample, and nothing tests whether so much of the dopant would dissolve.", "interface": "Calculated figures here are r²SCAN's, unless another method is named. NiGe (MnP type, space group Pnma, with a = 5.31, b = 3.45 and c = 5.80 Å before straining) is laid with its (101) face on Ge(111), and its [1 0 −1] direction along the semiconductor's [1 0 −1]. The semiconductor has r²SCAN's own lattice, and the contact is strained to fit it, by +2.0% along that direction and +0.7% across it. That leaves it under a mean tension of 2.8 GPa, which a relaxed film lacks. That stress lowers a dopant's energy inside the contact by about 0.09 eV for each 5 Å³ that it adds, and does the opposite for one that shrinks the crystal. This orientation was picked because it fits a small cell, and needn't be the one in which a real film grows. The Ge ends in a plane of 4 Ge. The next plane has 4 Ge, and the one over it 4 Ni and 2 Ge. At the interface, 3 Ge lie off the contact's own sites, and are counted with it. The bonds from the semiconductor to the contact, up to 1.2 times the sum of the covalent radii, are 4 Ge–Ge of 2.43 to 2.53 Å. The slab has 30 Å of the semiconductor under 16 Å of the contact. The contact's far face is held on the strained crystal's sites, and is bare. Hydrogen closes every bond of the semiconductor's far face. The learned potential PET-MAD searched over where each crystal ends and how the two lie, with single atoms of Ni and Ge added or removed, and r²SCAN relaxed 10 of its lowest structures. The lowest of those was taken. Short anneals with that potential then found no lower arrangement of the same atoms, and in r²SCAN another is only 0.17 eV higher. The search may have missed a lower structure, and kept only abrupt ones, so any mixing or further reaction of the two crystals is left out. The structure wasn't compared with a measured one.", "definitions": "The segregation energy is that of the cell with B on the lowest site found at the interface, less that with it on the lowest found in one side's interior, both in place of Ge. It is negative where the dopant prefers the interface, which reaches from about 4.8 Å under the boundary to 3.7 Å over it. The boundary is the height at which Ge, below, meets NiGe. The energies in sites count from that lowest site at the interface. Every cell is neutral and has one dopant, so in an interior too the dopants form a sheet. Its carriers can pass to the other side, 1 to 2 nm away, so that reference isn't a bulk crystal's at a set Fermi level. The shift is the doped cell's barrier for electrons less the clean cell's, from the electrostatic potential at the deep atoms of each side, so that it includes any band bending in the first 1 to 2 nm. The barrier for holes changes by as much the other way. A barrier lies between the Fermi level and a band edge of bulk Ge, and is negative where the Fermi level is in that band. B was also tried in place of Ni or as an interstitial, with DFT only where the potential put that near the lowest. Sites that replace different atoms are compared at the chemical potentials that the crystals Ge and NiGe set.", "warnings": ["HSE06 had a coarse k-mesh here, on which other contacts' shifts were up to about 0.1 eV off.", "Some of these results are doubtful; see the notes after them."], "dopant_density_in_1e14_per_cm2": 1.79, "segregation_energy_eV": {"from the interior of Ge": {"r2SCAN": -0.42, "HSE06": -0.56}, "from the interior of NiGe": {"r2SCAN": -0.53, "HSE06": -0.81}}, "electron_barrier_shift_eV": {"r2SCAN": 0.15, "HSE06": 0.28}, "lowest_site_at_the_interface": {"relaxed_in": "r2SCAN", "place": "the first atomic layer of Ge", "sort": "in place of Ge", "height_over_the_boundary_A": -1.3, "neighbours": "4 Ge at 2.07 to 2.17 Å", "replaces_atom": 112}, "partition_energy_eV": {"inside NiGe less inside Ge": {"r2SCAN": 0.11, "HSE06": 0.25}}, "barriers_eV": {"r2SCAN": {"clean": {"for electrons": 0.25, "for holes": 0.11}, "doped": {"for electrons": 0.4, "for holes": -0.04}}, "HSE06": {"clean": {"for electrons": 0.46, "for holes": 0.29}, "doped": {"for electrons": 0.74, "for holes": 0.01}}}, "at_a_lower_density_in_r2SCAN": {"dopant_density_in_1e14_per_cm2": 0.9, "segregation_energy_eV": {"from the interior of Ge": -0.38, "from the interior of NiGe": -0.56}, "electron_barrier_shift_eV": 0.14, "neighbours_at_the_interface": "4 Ge at 2.08 to 2.15 Å"}, "sites": [{"relaxed_in": "r2SCAN", "place": "the interior of Ge", "sort": "in place of Ge", "height_over_the_boundary_A": -15.2, "neighbours": "4 Ge at 2.14 to 2.17 Å", "replaces_atom": 33, "counts_as_the_interface": false, "energy_eV": {"r2SCAN": 0.42, "HSE06": 0.56}, "raises_the_upper_ends_levels_against_the_lowers_by_eV": {"r2SCAN": -0.27}}, {"relaxed_in": "r2SCAN", "place": "the sixth atomic layer of Ge", "sort": "in place of Ge", "height_over_the_boundary_A": -8.6, "neighbours": "4 Ge at 2.13 to 2.17 Å", "replaces_atom": 49, "counts_as_the_interface": false, "energy_eV": {"r2SCAN": 0.34}, "raises_the_upper_ends_levels_against_the_lowers_by_eV": {"r2SCAN": -0.2}}, {"relaxed_in": "r2SCAN", "place": "the third atomic layer of Ge", "sort": "in place of Ge", "height_over_the_boundary_A": -4.5, "neighbours": "4 Ge at 2.11 to 2.16 Å", "replaces_atom": 52, "counts_as_the_interface": true, "energy_eV": {"r2SCAN": 0.19, "HSE06": 0.26}, "electron_barrier_shift_eV": {"r2SCAN": 0.19, "HSE06": 0.38}}, {"relaxed_in": "r2SCAN", "place": "the second atomic layer of Ge", "sort": "in place of Ge", "height_over_the_boundary_A": -2.2, "neighbours": "4 Ge at 2.11 to 2.17 Å", "replaces_atom": 80, "counts_as_the_interface": true, "energy_eV": {"r2SCAN": 0.17}, "electron_barrier_shift_eV": {"r2SCAN": 0.16}}, {"relaxed_in": "r2SCAN", "place": "the second atomic layer of Ge", "sort": "in place of Ge", "height_over_the_boundary_A": -2.1, "neighbours": "4 Ge at 2.13 to 2.17 Å", "replaces_atom": 77, "counts_as_the_interface": true, "energy_eV": {"r2SCAN": 0.16}, "electron_barrier_shift_eV": {"r2SCAN": 0.16}}, {"relaxed_in": "r2SCAN", "place": "the first atomic layer of Ge", "sort": "in place of Ge", "height_over_the_boundary_A": -1.3, "neighbours": "4 Ge at 2.07 to 2.17 Å", "replaces_atom": 112, "counts_as_the_interface": true, "energy_eV": {"r2SCAN": 0.0, "HSE06": 0.0}, "electron_barrier_shift_eV": {"r2SCAN": 0.15, "HSE06": 0.28}}, {"relaxed_in": "r2SCAN", "place": "the first atomic layer of NiGe", "sort": "in place of Ge", "height_over_the_boundary_A": 1.3, "neighbours": "1 Ni at 2.01 Å and 3 Ge at 2.09 to 2.15 Å", "replaces_atom": 85, "moved_off_that_site_A": 1.0, "counts_as_the_interface": true, "energy_eV": {"r2SCAN": 0.19}, "electron_barrier_shift_eV": {"r2SCAN": 0.12}}, {"relaxed_in": "r2SCAN", "place": "the interface", "sort": "as an interstitial", "height_over_the_boundary_A": 1.9, "neighbours": "2 Ni at 1.97 to 2.01 Å and 4 Ge at 2.07 to 2.22 Å", "counts_as_the_interface": true, "energy_eV": {"r2SCAN": 0.17}, "electron_barrier_shift_eV": {"r2SCAN": -0.01}}, {"relaxed_in": "r2SCAN", "place": "the interior of NiGe", "sort": "in place of Ge", "height_over_the_boundary_A": 8.3, "neighbours": "5 Ni at 2.01 to 2.13 Å", "replaces_atom": 116, "counts_as_the_interface": false, "energy_eV": {"r2SCAN": 0.53, "HSE06": 0.81}}], "change_in_an_electrons_potential_energy": {"about": "In r²SCAN, with the dopant on that lowest site: the median over the other atoms in slices of 4 Å, against the deep atoms of Ge.", "height_over_the_boundary_A": [-30, -26, -21, -18, -15, -10, -6, -2, 2, 6, 10, 14, 17], "eV": [-0.01, 0.0, 0.0, 0.01, 0.02, 0.05, 0.15, 0.12, -0.12, -0.14, -0.15, -0.15, -0.15]}, "structures": {"about": "Cartesian positions in Å, both relaxed in r²SCAN. The doped one has the lowest site at the interface, and began from PET-MAD's relaxed structure. Atoms count from 1.", "cell": [[0.0, 6.9508, 0.0], [-8.0261, 0.0, 0.0], [0.0, 0.0, 62.732]], "boundary_z": 39.51, "held_atoms": [1, 2, 7, 8, 13, 14, 19, 20, 25, 26, 27, 28, 125, 126, 127, 128, 129, 130, 131, 132, 145, 146, 147, 148, 149, 150, 151, 152], "clean": ["Ge -0.006 2.322 8.041", "Ge -6.026 3.480 8.822", "Ge -6.026 3.482 11.270", "Ge -4.020 4.640 12.090", "Ge -4.020 4.641 14.545", "Ge -2.014 5.799 15.365", "Ge -2.013 5.797 8.042", "Ge -0.006 0.005 8.822", "Ge -0.007 0.007 11.270", "Ge -6.026 1.164 12.090", "Ge -6.027 1.165 14.545", "Ge -4.020 2.323 15.365", "Ge -4.019 2.322 8.041", "Ge -2.013 3.480 8.822", "Ge -2.013 3.482 11.270", "Ge -0.007 4.640 12.090", "Ge -0.007 4.641 14.545", "Ge -6.027 5.799 15.365", "Ge -6.026 5.797 8.043", "Ge -4.019 0.005 8.822", "Ge -4.020 0.007 11.270", "Ge -2.013 1.164 12.090", "Ge -2.014 1.165 14.545", "Ge -0.007 2.323 15.365", "H -0.006 2.323 6.500", "H -2.013 5.798 6.501", "H -4.019 2.323 6.500", "H -6.025 5.798 6.502", "Ge -2.014 5.800 17.823", "Ge -0.008 0.007 18.643", "Ge -0.009 0.008 21.101", "Ge -6.028 1.166 21.921", "Ge -6.029 1.167 24.379", "Ge -4.024 2.325 25.202", "Ge -4.026 2.326 27.661", "Ge -2.019 3.484 28.479", "Ge -2.022 3.485 30.938", "Ge -0.024 4.648 31.765", "Ge -0.035 4.649 34.227", "Ge -6.049 5.809 35.017", "Ge -4.021 2.324 17.822", "Ge -2.015 3.482 18.642", "Ge -2.015 3.483 21.100", "Ge -0.008 4.640 21.918", "Ge -0.008 4.641 24.375", "Ge -6.029 5.799 25.196", "Ge -6.030 5.801 27.653", "Ge -4.020 6.952 28.466", "Ge -4.017 6.949 30.920", "Ge -2.023 1.163 31.747", "Ge -2.025 1.165 34.204", "Ge -8.017 2.300 34.956", "Ge -6.027 5.800 17.823", "Ge -4.021 0.007 18.643", "Ge -4.021 0.008 21.102", "Ge -2.015 1.166 21.922", "Ge -2.016 1.168 24.381", "Ge -0.009 2.325 25.202", "Ge -0.009 2.327 27.662", "Ge -6.031 3.489 28.486", "Ge -6.033 3.493 30.948", "Ge -4.021 4.641 31.777", "Ge -4.027 4.644 34.248", "Ge -2.035 5.823 35.089", "Ge -0.008 2.324 17.822", "Ge -6.027 3.482 18.642", "Ge -6.027 3.483 21.099", "Ge -4.021 4.640 21.920", "Ge -4.022 4.642 24.378", "Ge -2.013 5.799 25.195", "Ge -2.012 5.799 27.651", "Ge -0.009 0.008 28.477", "Ge -0.008 0.012 30.936", "Ge -6.013 1.166 31.733", "Ge -6.000 1.164 34.180", "Ge -4.014 2.322 35.071", "Ge -6.078 5.811 37.467", "Ge -4.112 6.954 38.382", "Ge -7.964 0.063 40.927", "Ge -7.977 2.307 37.386", "Ge -6.030 3.505 38.293", "Ge -6.641 3.555 40.667", "Ge -2.027 5.845 37.581", "Ge -8.029 0.047 38.395", "Ge -4.671 0.061 40.806", "Ge -4.017 2.326 37.555", "Ge -1.082 3.547 40.487", "Ni -2.275 0.048 42.205", "Ni -6.304 1.597 42.041", "Ni -5.006 1.842 44.483", "Ni -0.967 0.069 44.593", "Ge -3.334 0.061 44.388", "Ge -0.701 1.762 42.848", "Ge -3.906 1.905 42.314", "Ge -6.565 0.069 43.839", "Ni -6.703 0.063 46.106", "Ni -2.711 1.747 46.065", "Ge -5.125 1.802 46.818", "Ge -0.359 1.810 46.152", "Ni -2.264 3.545 42.375", "Ni -6.302 5.488 42.055", "Ni -5.013 5.233 44.486", "Ni -0.892 3.533 44.528", "Ge -3.278 3.539 44.563", "Ge -0.687 5.313 42.870", "Ge -3.919 5.167 42.320", "Ge -6.562 3.535 43.627", "Ni -6.707 3.538 46.000", "Ni -2.712 5.328 46.067", "Ge -5.127 5.274 46.819", "Ge -0.361 5.267 46.146", "Ge -1.939 3.469 38.216", "Ni -1.386 1.806 48.410", "Ni -5.403 0.063 48.461", "Ge -7.751 0.062 48.330", "Ge -2.991 0.062 47.696", "Ni -3.100 0.062 49.995", "Ni -7.123 1.804 49.917", "Ni -5.828 1.801 52.296", "Ni -1.772 0.061 52.331", "Ge -4.134 0.062 52.246", "Ge -1.509 1.803 50.728", "Ge -4.775 1.804 50.064", "Ge -7.402 0.062 51.544", "Ni -7.453 0.061 53.860", "Ni -3.458 1.799 53.819", "Ni -2.141 1.799 56.191", "Ni -6.135 0.061 56.232", "Ge -0.462 0.061 56.109", "Ge -5.868 1.799 54.613", "Ge -1.105 1.799 53.941", "Ge -3.726 0.061 55.438", "Ni -1.385 5.270 48.410", "Ni -5.388 3.538 48.443", "Ge -7.731 3.538 48.306", "Ge -2.971 3.538 47.657", "Ni -3.096 3.537 49.983", "Ni -7.122 5.270 49.917", "Ni -5.828 5.273 52.295", "Ni -1.773 3.537 52.336", "Ge -4.132 3.537 52.239", "Ge -1.509 5.271 50.727", "Ge -4.775 5.271 50.064", "Ge -7.409 3.537 51.545", "Ni -7.453 3.537 53.860", "Ni -3.458 5.274 53.819", "Ni -2.141 5.274 56.191", "Ni -6.135 3.537 56.232", "Ge -0.462 3.537 56.109", "Ge -5.868 5.274 54.613", "Ge -1.105 5.274 53.941", "Ge -3.726 3.537 55.438"], "doped": ["Ge -0.006 2.322 8.230", "Ge -6.026 3.480 9.012", "Ge -6.022 3.479 11.460", "Ge -4.014 4.636 12.280", "Ge -4.011 4.635 14.736", "Ge -2.004 5.792 15.556", "Ge -2.013 5.797 8.232", "Ge -0.006 0.005 9.011", "Ge -0.002 0.004 11.460", "Ge -6.021 1.161 12.281", "Ge -6.018 1.159 14.736", "Ge -4.011 2.317 15.557", "Ge -4.019 2.322 8.231", "Ge -2.012 3.480 9.011", "Ge -2.008 3.479 11.460", "Ge -0.001 4.637 12.280", "Ge 0.002 4.635 14.736", "Ge -6.017 5.792 15.556", "Ge -6.026 5.797 8.232", "Ge -4.019 0.005 9.012", "Ge -4.015 0.004 11.460", "Ge -2.008 1.161 12.280", "Ge -2.005 1.159 14.736", "Ge 0.003 2.317 15.557", "H -0.006 2.323 6.690", "H -2.013 5.798 6.691", "H -4.019 2.323 6.690", "H -6.025 5.798 6.691", "Ge -2.001 5.790 18.014", "Ge 0.006 -0.003 18.835", "Ge 0.009 -0.005 21.293", "Ge -6.010 1.152 22.113", "Ge -6.007 1.150 24.571", "Ge -4.001 2.307 25.393", "Ge -4.000 2.304 27.851", "Ge -1.992 3.457 28.672", "Ge -1.992 3.450 31.131", "Ge 0.008 4.622 31.939", "Ge -0.003 4.616 34.392", "Ge -6.011 5.774 35.171", "Ge -4.007 2.315 18.014", "Ge -2.000 3.472 18.835", "Ge -1.997 3.470 21.293", "Ge 0.009 4.628 22.113", "Ge 0.012 4.625 24.571", "Ge -6.007 5.783 25.391", "Ge -6.005 5.781 27.849", "Ge -3.998 6.935 28.668", "Ge -3.996 6.929 31.125", "Ge -1.994 1.126 31.953", "Ge -1.995 1.122 34.416", "Ge -8.007 2.285 35.167", "Ge -6.014 5.790 18.014", "Ge -4.007 -0.003 18.835", "Ge -4.004 -0.005 21.293", "Ge -1.997 1.152 22.115", "Ge -1.994 1.150 24.574", "Ge 0.014 2.308 25.393", "Ge 0.017 2.306 27.851", "Ge -6.003 3.465 28.673", "Ge -6.002 3.466 31.133", "Ge -3.990 4.614 31.955", "Ge -3.985 4.606 34.417", "Ge -1.996 5.761 35.288", "Ge 0.006 2.315 18.015", "Ge -6.013 3.473 18.835", "Ge -6.010 3.471 21.294", "Ge -4.003 4.628 22.115", "Ge -3.999 4.626 24.575", "Ge -1.991 5.783 25.398", "Ge -1.987 5.780 27.858", "Ge 0.021 -0.009 28.678", "Ge 0.029 -0.007 31.140", "Ge -5.983 1.155 31.962", "Ge -5.962 1.159 34.427", "Ge -3.953 2.310 35.304", "Ge -6.016 5.823 37.612", "Ge -3.974 6.947 38.438", "Ge -7.955 0.054 40.919", "Ge -8.145 2.410 37.605", "Ge -5.962 3.461 38.385", "Ge -6.794 3.573 40.689", "Ge -1.967 5.529 37.792", "Ge -8.056 0.025 38.419", "Ge -4.714 0.058 40.805", "Ge -3.717 2.434 37.793", "Ge -1.289 3.534 40.308", "Ni -2.317 0.035 42.220", "Ni -6.351 1.594 42.057", "Ni -5.040 1.845 44.492", "Ni -1.002 0.077 44.590", "Ge -3.372 0.060 44.395", "Ge -0.742 1.754 42.804", "Ge -3.948 1.905 42.308", "Ge -6.604 0.074 43.858", "Ni -6.732 0.061 46.120", "Ni -2.741 1.755 46.060", "Ge -5.154 1.806 46.824", "Ge -0.388 1.813 46.149", "Ni -2.296 3.549 42.327", "Ni -6.345 5.495 42.086", "Ni -5.049 5.229 44.496", "Ni -0.918 3.521 44.496", "Ge -3.307 3.538 44.538", "Ge -0.721 5.317 42.850", "Ge -3.969 5.158 42.317", "Ge -6.589 3.532 43.607", "Ni -6.739 3.539 45.988", "Ni -2.746 5.320 46.065", "Ge -5.157 5.270 46.825", "Ge -0.395 5.262 46.133", "B -1.873 3.439 38.329", "Ni -1.413 1.806 48.412", "Ni -5.430 0.062 48.467", "Ge -7.778 0.061 48.332", "Ge -3.018 0.062 47.690", "Ni -3.112 0.062 49.993", "Ni -7.137 1.804 49.916", "Ni -5.839 1.799 52.297", "Ni -1.783 0.061 52.332", "Ge -4.143 0.062 52.249", "Ge -1.521 1.803 50.731", "Ge -4.789 1.802 50.066", "Ge -7.415 0.061 51.543", "Ni -7.453 0.061 53.860", "Ni -3.458 1.799 53.819", "Ni -2.141 1.799 56.191", "Ni -6.135 0.061 56.232", "Ge -0.462 0.061 56.109", "Ge -5.868 1.799 54.613", "Ge -1.105 1.799 53.941", "Ge -3.726 0.061 55.438", "Ni -1.410 5.269 48.411", "Ni -5.414 3.538 48.452", "Ge -7.755 3.538 48.301", "Ge -3.001 3.538 47.658", "Ni -3.108 3.536 49.984", "Ni -7.136 5.268 49.916", "Ni -5.839 5.274 52.296", "Ni -1.784 3.537 52.338", "Ge -4.142 3.537 52.241", "Ge -1.521 5.271 50.730", "Ge -4.787 5.272 50.066", "Ge -7.419 3.536 51.545", "Ni -7.453 3.537 53.860", "Ni -3.458 5.274 53.819", "Ni -2.141 5.274 56.191", "Ni -6.135 3.537 56.232", "Ge -0.462 3.537 56.109", "Ge -5.868 5.274 54.613", "Ge -1.105 5.274 53.941", "Ge -3.726 3.537 55.438"]}, "notes_on_the_results": {"warnings": ["In r²SCAN the Fermi level of the doped cell lies at or past a band edge of Ge. Carriers then limit the shift, which depends on the method's gap and the slab's thickness.", "In HSE06 the Fermi level of the doped cell lies at or past a band edge of Ge. Carriers then limit the shift, which depends on the method's gap and the slab's thickness."]}, "run_times": ["r²SCAN relaxation in our DFT code, 36 runs (152 to 153 atoms): 471 to 1,705 s each on 16 vCPUs (AMD EPYC, Intel Xeon).", "search of the dopant's sites with the learned potential PET-MAD (152 atoms): 741 s on 16 vCPUs (AMD EPYC).", "r²SCAN single point in our DFT code, 12 runs (2 to 152 atoms): 5 to 278 s each on 16 vCPUs (AMD EPYC, Intel Xeon).", "r²SCAN single point in our DFT code, 17 runs (152 to 304 atoms): 229 to 625 s each on 32 vCPUs (AMD EPYC).", "HSE06 single point in our DFT code, 10 runs (152 atoms): 239 to 624 s each on 32 vCPUs (AMD EPYC).", "r²SCAN relaxation in our DFT code, 4 runs (304 atoms): 774 to 1,119 s each on 32 vCPUs (AMD EPYC).", "r²SCAN band edges of a bulk crystal in our DFT code, 2 runs (2 atoms): 6 to 7 s each on 16 vCPUs (AMD EPYC).", "HSE06 band edges of a bulk crystal in our DFT code (2 atoms): 9 s on 16 vCPUs (AMD EPYC)."]}